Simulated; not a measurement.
{"formula": "SrSc2Ga4", "space_group": "Immm", "property": "Bader charges", "method": {"name": "r²SCAN, with Bader's analysis of the density", "program": "our DFT code", "known_error": "In our tests on over 100 crystals, our DFT code's and VASP's mean charges of an element differed by 0.01 e in the median, and by about 0.3 e at most, in perchlorates, where our DFT code's match a calculation with all the electrons."}, "notes": ["Sites are numbered by element in the order of the structure's list, and are given only where an element's atoms differ by 0.05 e or more.", "A Bader charge is not an oxidation state: in a salt it's usually smaller, and in an alloy it also counts how the atoms share the space.", "Our own script averages the atoms' charges, and gives any maximum of the density on a bond between two like atoms of a non-metal or metalloid to those atoms.", "Electrons between the atoms, as in an electride, count as an atom's unless the density has a maximum there."], "structure": {"cell": {"a": 4.171, "b": 4.119, "c": 17.904}, "sites": [["Sr", "2a", 0, 0, 0], ["Sc", "4j", 0.5, 0, 0.3121], ["Ga", "4i", 0, 0, 0.426], ["Ga", "4j", 0.5, 0, 0.1551]], "relaxed_in": "r²SCAN", "starting_structure": "a calculated one from the Alexandria database"}, "values": {"mean_charges_e": {"Sr": 1.32, "Sc": 1.51, "Ga": -1.09}, "charges_of_unlike_sites_e": {"Ga1": -0.86, "Ga2": -1.31}, "mean_basin_volumes_Å3": {"Sr": 18.6, "Sc": 13.6, "Ga": 27.0}}, "ground_state": {"method": "r²SCAN", "program": "our DFT code", "energy_above_hull_meV_per_atom": 86, "magnetic_order": "none"}, "run_times": {"this_property": ["Our DFT code, r²SCAN single point with Bader charges (7 atoms, 576 k-points): 26 s on 4 vCPUs (AMD EPYC)."]}}